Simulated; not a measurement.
{"formula": "MgZnAl4", "space_group": "Cmc2_1", "property": "electric field gradients and quadrupole couplings", "method": {"name": "r²SCAN", "program": "dft", "known_error": "In our tests on 74 crystals, 83 quadrupole couplings of various elements lay typically 10% from the measured ones, and within 25% four times in five, though small ones can be far off."}, "notes": ["The gradients are for atoms at rest. Vzz is the tensor's principal value of largest size. A coupling is the size of eQVzz/h, for the isotope's tabulated quadrupole moment Q (Stone, IAEA, INDC(NDS)-0833, 2021). A site's number counts its element's sites in the structure's order."], "caution": "Some of these results are doubtful; see the notes after them.", "values": {"sites": {"Mg": {"Vzz_1e21_V_per_m2": -0.18, "asymmetry": 0.68, "isotope": "25Mg", "quadrupole_coupling_size_MHz": 0.853, "highest_NQR_line_MHz": 0.238}, "Zn": {"Vzz_1e21_V_per_m2": null}, "Al1": {"Vzz_1e21_V_per_m2": -0.5, "asymmetry": 0.18, "Vzz_axis": "towards a neighbouring Mg", "isotope": "27Al", "quadrupole_coupling_size_MHz": 1.76, "highest_NQR_line_MHz": 0.525}, "Al2": {"Vzz_1e21_V_per_m2": 0.62, "asymmetry": 0.04, "Vzz_axis": "at 46° to its shortest bond (to Zn)", "isotope": "27Al", "quadrupole_coupling_size_MHz": 2.21, "highest_NQR_line_MHz": 0.662}, "Al3": {"Vzz_1e21_V_per_m2": -0.44, "asymmetry": 0.01, "Vzz_axis": "at 57° to its shortest bond (to Al)", "isotope": "27Al", "quadrupole_coupling_size_MHz": 1.57, "highest_NQR_line_MHz": 0.472}, "Al4": {"Vzz_1e21_V_per_m2": 0.53, "asymmetry": 0.34, "Vzz_axis": "at 16° to its shortest bond (to Zn)", "isotope": "27Al", "quadrupole_coupling_size_MHz": 1.89, "highest_NQR_line_MHz": 0.553}}}, "structure": {"cell": {"a": 4.034, "b": 12.305, "c": 8.044}, "sites": [["Mg", "4a", 0, 0.1679, 0], ["Zn", "4a", 0, 0.334, 0.2517], ["Al", "4a", 0, -0.0004, 0.7527], ["Al", "4a", 0, 0.1638, 0.5062], ["Al", "4a", 0, 0.3352, 0.7541], ["Al", "4a", 0, 0.4963, 0.0043]], "relaxed_in": "r²SCAN", "starting_structure": "a calculated one from the Alexandria database"}, "ground_state": {"method": "r²SCAN", "program": "dft", "energy_above_hull_meV_per_atom": 76, "magnetic_order": "none"}, "notes_on_the_results": {"notes": ["In 10²¹ V/m², Vzz comes out as −0.22 (asymmetry 0.51) at Zn. That isn't given as a value, since it changes much with the k-points.", "At Al1, a coarser mesh of k-points changes the gradient by 6%.", "At Al2, a coarser mesh of k-points changes the gradient by 6%.", "At Al3, a coarser mesh of k-points changes the gradient by 10%.", "By Löwdin's projections, Al1's p orbital along the axis of Vzz holds 0.91 electrons, and the two across it 0.74 each on average; Al2's p orbital along the axis of Vzz holds 0.79 electrons, and the two across it 0.83 each on average; Al4's p orbital along the axis of Vzz holds 0.88 electrons, and the two across it 0.73 each on average. These counts move charge from anions to cations, so they compare only between sites with like neighbours, and to about 0.03 electron. In our tests an imbalance of under 0.2 electron followed the gradient poorly.", "At Mg, a coarser mesh of k-points may change the gradient by up to a quarter, or by 0.04 × 10²¹ V/m² where it is small."]}, "run_times": {"this_property": ["r²SCAN single point with electric field gradients (12 atoms, 960 k-points): 13 s on 16 vCPUs (AMD EPYC).", "r²SCAN single point with electric field gradients (12 atoms, 432 k-points): 20 s on 4 vCPUs (AMD EPYC).", "r²SCAN single point (12 atoms, 432 k-points): 29 s on 4 vCPUs (AMD EPYC).", "Together these used 6.7 vCPU-minutes."]}}